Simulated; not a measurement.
{"formula": "ScMnPt2", "space_group": "I4/mmm", "property": "relaxed structure and formation energy", "method": {"name": "r²SCAN", "program": "our DFT code", "known_error": "On magnetic metals in our tests, it missed measured formation enthalpies by 0.08 eV per atom and volumes by 2% on average. Its competing phases and elements may have used any of our builds. Put on one zero, their energies agreed within 0.13 meV per atom in nine of ten, but about one magnetic run in fifty ended in another state."}, "notes": ["A learned potential took the relaxation's first steps, and DFT finished it. No distortion of lower symmetry was looked for, except any that an order of spins or orbitals brings, so the crystal may be unstable against one.", "The values with spin–orbit coupling rest on a further run, with no atom moved and the spins started along c. All the others leave it out. In our tests on six compounds, our DFT code and VASP differed by 0.01 eV per atom on average in the coupling's effect on the formation energy.", "The hull is built from a list of measured and predicted phases of these elements, in the same method. Most of those were relaxed by a learned potential and then loosely by DFT, which in a few left the potential's cell as it was.", "In our tests the cohesive energies of 22 transition metals missed by 0.4 eV per atom on average, and a compound carries its elements' errors in proportion.", "The states at the Fermi level are averaged over about 0.1 eV.", "The formation energy is relative to hcp Sc (ferromagnetic in r²SCAN, unlike the real metal; the moments lower that metal by about 40 meV per Sc atom), antiferromagnetic δ-Mn (lower in r²SCAN than its usual form) and fcc Pt.", "r²SCAN can give a metal moments that are too large, or that the real one lacks, and can choose the wrong order."], "caution": "Some of these results are doubtful; see the notes after them.", "values": {"formation_energy_eV_per_atom": -1.013, "energy_above_hull_meV_per_atom": 35, "cohesive_energy_eV_per_atom": 5.67, "band_gap_eV": 0.0, "states_at_fermi_level_per_eV_per_atom": 0.32, "unenhanced_sommerfeld_coefficient_mJ_per_K2_per_mol_of_atoms": 0.75, "density_g_per_cm3": 12.62, "volume_Å3_per_atom": 16.12, "magnetic_order": "ferromagnetic", "kind_of_order_is_decided_in_this_method": true, "net_moment_μB_per_formula_unit": 4.49, "formation_energy_with_spin_orbit_eV_per_atom": -0.989, "band_gap_with_spin_orbit_eV": 0.0, "states_at_fermi_level_with_spin_orbit_per_eV_per_atom": 0.34, "dimensions_of_bonding": 3, "is_polar": false, "nearest_neighbours_Å": {"Mn–Pt": 2.79, "Sc–Pt": 2.79}, "neighbours": {"Sc": "8 Pt at 2.79 Å and 4 Mn at 2.96 Å [cuboctahedron]", "Mn": "8 Pt at 2.79 Å and 4 Sc at 2.96 Å [cuboctahedron]", "Pt": "4 Sc at 2.79 Å, 4 Mn at 2.79 Å and 4 Pt at 2.96 Å [cuboctahedron]"}, "lowest_mixture_of_other_formulas": [{"formula": "MnPt", "space_group": "P4/mmm", "share_of_atoms": 0.5, "formation_energy_eV_per_atom": -0.76, "structure_is_from": "the Materials Project"}, {"formula": "ScPt", "space_group": "Cmcm", "share_of_atoms": 0.5, "formation_energy_eV_per_atom": -1.32, "structure_is_from": "OQMD"}], "energy_above_that_mixture_meV_per_atom": 26}, "structure": {"cell": {"a": 4.183, "c": 7.37}, "sites": [["Sc", "2a", 0, 0, 0], ["Mn", "2b", 0, 0, 0.5], ["Pt", "4d", 0, 0.5, 0.25]], "relaxed_in": "r²SCAN", "before_relaxation": {"source": "a calculated one from the Alexandria database", "space_group": "I4/mmm", "cell": {"a": 4.18, "c": 7.439}, "sites": [["Sc", "2a", 0, 0, 0], ["Mn", "2b", 0, 0, 0.5], ["Pt", "4d", 0, 0.5, 0.25]]}}, "notes_on_the_results": {"notes": ["The crystal lies 35 meV per atom above another structure of this formula, one from OQMD in space group P4/mmm. That structure has a formation energy of −1.048 eV per atom and 15.9 Å³ per atom, and is listed with 4 atoms in its primitive cell. On its own mesh of k-points, that structure's gap is zero in r²SCAN.", "The ScPt in the mixture lies 15 meV per atom below a measured form, which is in space group Pm-3m (COD 1523662)."]}, "run_times": {"relaxation_and_ground_state": ["The learned potential PET-OMat, first guess at the structure, which DFT may not use (4 atoms): 9 s on 4 vCPUs (Intel Xeon).", "Our DFT code, r²SCAN single point, 7 runs (spin-polarised): from 4 s (4 atoms, 800 k-points, light settings) to 20 s (8 atoms, 432 k-points, light settings) on 4 vCPUs, summing to 72 s.", "Our DFT code, r²SCAN single point, 4 runs (spin-polarised): from 11 s (8 atoms, 500 k-points, light settings) to 33 s (8 atoms, 1,728 k-points) on 16 vCPUs (AMD EPYC), summing to 75 s.", "Our DFT code, r²SCAN relaxation (4 atoms, 600 k-points, spin-polarised, 5 steps): 7 s on 4 vCPUs (AMD EPYC).", "Our DFT code, r²SCAN relaxation, 3 runs (spin-polarised, 4 steps): from 11 s (4 atoms, 3,456 k-points) to 44 s (8 atoms, 1,728 k-points) on 16 vCPUs (AMD EPYC), summing to 67 s.", "Our DFT code, r²SCAN single point with band energies (4 atoms, 3,456 k-points, bands at 301 k-points, spin-polarised): 11 s on 16 vCPUs (AMD EPYC).", "Our DFT code, r²SCAN single point with density of states (4 atoms, 14×14×14 k-mesh, spin-polarised): 12 s on 16 vCPUs (AMD EPYC).", "Our DFT code, r²SCAN+SOC single point with density of states (4 atoms, 14×14×14 k-mesh): 20 s on 16 vCPUs (AMD EPYC).", "Together these used 55 vCPU-minutes."]}}